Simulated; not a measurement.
{"formula": "Sr3Au3Sn", "space_group": "C2/m", "property": "plasma frequency and Fermi velocity", "method": {"name": "r²SCAN", "program": "The DFT code and BoltzTraP2 26.3.1", "known_error": "In our tests on 28 metals, its plasma frequencies missed the measured ones by 13% in the median and were mostly too high, most of all in the magnets Fe and FeSn, at 1.7 and 2.6 times the measured."}, "notes": ["BoltzTraP2 interpolated the bands from 2881 irreducible k-points. The sums over the Fermi surface are at 300 K, without spin–orbit coupling. The plasma frequency is Drude's, unscreened. All electrons are taken to have one mean free path λ, which isn't calculated. Correlations that make electrons heavier are left out."], "structure": {"cell": {"a": 11.789, "b": 4.562, "c": 15.835, "beta": 109.58}, "sites": [["Sr", "4i", 0.0232, 0, 0.3849], ["Sr", "4i", 0.1059, 0, 0.9228], ["Sr", "4i", 0.2421, 0, 0.2292], ["Au", "4i", 0.3694, 0, 0.4584], ["Au", "4i", 0.3902, 0, 0.9235], ["Au", "4i", 0.4731, 0, 0.7711], ["Sn", "4i", 0.2616, 0, 0.6018]], "relaxed_in": "r²SCAN", "starting_structure": "a calculated one from the Alexandria database"}, "values": {"plasma_frequency_eV": 2.81, "rms_fermi_velocity_1e5_m_per_s": 4.24, "resistivity_times_mean_free_path_1e-16_ohm_m2": 28.2, "lowest_plasma_frequency_eV": 1.66, "highest_plasma_frequency_eV": 3.36, "resistivity_times_mean_free_path_along_best_axis_1e-16_ohm_m2": 19.1, "resistivity_times_mean_free_path_along_worst_axis_1e-16_ohm_m2": 76.7}, "ground_state": {"method": "r²SCAN", "program": "dft", "energy_above_hull_meV_per_atom": 59, "magnetic_order": "none"}, "notes_on_the_results": {"notes": ["The plasma frequency is 3.36 eV along b, 3.11 at 20° from the normal to the ab plane and 1.66 at 20° from a, with a root mean square of 2.81. On their own k-mesh, these sums have 0.48 states per eV and atom at the Fermi level.", "The resistivity times λ is 19.1 × 10⁻¹⁶ Ω m² along b, 24.5 at 18° from the normal to the ab plane and 76.7 at 18° from a, with a harmonic mean of 28.2."]}, "run_times": {"this_property": ["r²SCAN single point with band energies, 13 runs (14 atoms, 120 k-points): from 18 s (bands at 64 k-points) to 2.5 min (bands at 320 k-points) on 16 vCPUs, summing to 17 min.", "BoltzTraP2, band interpolation and Boltzmann transport, 5 runs (14 atoms): from 2 s (8 bands, 64 irreducible k-points) to 35 s (9 bands, 2,881 irreducible k-points) on 4 vCPUs (Intel Xeon), summing to 49 s.", "Together these used 4.7 vCPU-hours."]}}